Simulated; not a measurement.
{"formula": "Ag3Al4", "space_group": "C2/m", "property": "relaxed structure and formation energy", "method": {"name": "r²SCAN", "program": "dft", "known_error": "On alloys and other crystals with few anions or none in our tests, it missed measured formation enthalpies by 0.05 eV per atom and volumes by 1.5% on average. Its competing phases and elements may have used any of our builds. Put on one zero, their energies agreed within 0.13 meV per atom in nine of ten, but about one magnetic run in fifty ended in another state."}, "notes": ["A learned potential took the relaxation's first steps, and DFT finished it. No distortion of lower symmetry was looked for, except any that an order of spins or orbitals brings, so the crystal may be unstable against one.", "The hull is built from a list of measured and predicted phases of these elements, in the same method. Most of those were relaxed by a learned potential and then loosely by DFT, which in a few left the potential's cell as it was.", "In our tests the cohesive energies of 22 transition metals missed by 0.4 eV per atom on average, and a compound carries its elements' errors in proportion.", "The states at the Fermi level are averaged over about 0.1 eV.", "A label such as Ag1 counts that element's sites, in the structure's order.", "The formation energy is relative to fcc Ag and fcc Al."], "caution": "Some of these results are doubtful; see the notes after them.", "values": {"formation_energy_eV_per_atom": -0.011, "energy_above_hull_meV_per_atom": 25, "cohesive_energy_eV_per_atom": 3.29, "band_gap_eV": 0.0, "states_at_fermi_level_per_eV_per_atom": 0.28, "unenhanced_sommerfeld_coefficient_mJ_per_K2_per_mol_of_atoms": 0.67, "density_g_per_cm3": 6.24, "volume_Å3_per_atom": 16.4, "magnetic_order": "none", "dimensions_of_bonding": 3, "is_polar": false, "nearest_neighbours_Å": {"Ag–Al": 2.75}, "neighbours": {"Ag1": "6 Al (4 at 2.76 and 2 at 2.77 Å) and 6 Ag (2 at 2.95 and 4 at 2.96 Å) [cuboctahedron]", "Ag2": "7 Al at 2.75 to 2.90 Å and 5 Ag (1 at 2.82, 2 at 2.95 and 2 at 2.96 Å) [cuboctahedron]", "Al1": "5 Ag (1 at 2.77, 2 at 2.83 and 2 at 2.90 Å) and 7 Al at 2.78 to 2.95 Å [cuboctahedron]", "Al2": "5 Ag (2 at 2.75, 2 at 2.76 and 1 at 2.77 Å) and 7 Al at 2.80 to 2.96 Å [cuboctahedron]"}, "lowest_mixture_of_other_formulas": [{"formula": "AgAl", "space_group": "Pmmn", "share_of_atoms": 0.857, "formation_energy_eV_per_atom": -0.043, "structure_is_from": "Alexandria"}, {"formula": "Al", "share_of_atoms": 0.143}], "energy_above_that_mixture_meV_per_atom": 25}, "structure": {"cell": {"a": 12.153, "b": 2.946, "c": 7.097, "beta": 115.31}, "sites": [["Ag", "2a", 0, 0, 0], ["Ag", "4i", 0.4232, 0, 0.2848], ["Al", "4i", 0.1428, 0, 0.4268], ["Al", "4i", 0.2881, 0, 0.8572]], "relaxed_in": "r²SCAN", "before_relaxation": {"source": "a calculated one from the Alexandria database", "space_group": "C2/m", "cell": {"a": 12.316, "b": 2.955, "c": 7.227, "beta": 115.54}, "sites": [["Ag", "2a", 0, 0, 0], ["Ag", "4i", 0.4229, 0, 0.2849], ["Al", "4i", 0.142, 0, 0.4272], ["Al", "4i", 0.2883, 0, 0.8591]]}}, "notes_on_the_results": {"notes": ["Another structure of this formula, one from Alexandria in space group R-3m, lies 11 meV per atom below the crystal. That structure has a formation energy of −0.022 eV per atom and 16.4 Å³ per atom, and is listed with 7 atoms in its primitive cell. On its own mesh of k-points, that structure's gap is zero in r²SCAN.", "No lower state came from starting with parallel spins."]}, "run_times": {"relaxation_and_ground_state": ["The learned potential PET-MAD, first guess at the structure, which DFT may not use (7 atoms): 8 s on 4 vCPUs (AMD EPYC).", "r²SCAN single point, 5 runs (7 atoms): from 9 s (300 k-points, light settings) to 21 s (756 k-points) on 4 vCPUs (Intel Xeon), summing to 79 s.", "r²SCAN relaxation, 2 runs (7 atoms, 6 steps): 10 s (400 k-points) and 36 s (756 k-points) on 16 vCPUs (Intel Xeon).", "r²SCAN single point with band energies (7 atoms, 432 k-points, bands at 514 k-points): 8 s on 16 vCPUs (Intel Xeon).", "Together these used 20 vCPU-minutes."]}}